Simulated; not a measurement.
{"formula": "YCuSnSe3", "space_group": "P2_1/m", "property": "electric field gradients and quadrupole couplings", "method": {"name": "r²SCAN+rVV10", "program": "dft", "known_error": "In our tests on 74 crystals, 83 quadrupole couplings of various elements lay typically 10% from the measured ones, and within 25% four times in five, though small ones can be far off."}, "notes": ["The gradients are for atoms at rest. Vzz is the tensor's principal value of largest size. A coupling is the size of eQVzz/h, for the isotope's tabulated quadrupole moment Q (Stone, IAEA, INDC(NDS)-0833, 2021). A site's number counts its element's sites in the structure's order.", "Spin–orbit coupling is left out, which can move the gradients at and beside Sn. In our tests it moved some heavy elements' by next to nothing, and Bi's in Bi₂Se₃ by over half.", "The remaining notes are on the crystal's structure and ground state.", "r²SCAN+rVV10 puts Cu's and Ag's filled d levels too high, so such a compound's gap is typically 0.6 to 1.1 eV too narrow, and can close."], "caution": "Some of these results are doubtful; see the notes after them.", "structure": {"cell": {"a": 8.422, "b": 4.005, "c": 8.856, "beta": 103.46}, "sites": [["Y", "2e", 0.1734, 0.25, 0.1699], ["Cu", "2e", 0.5784, 0.25, 0.5777], ["Sn", "2e", 0.6851, 0.25, 0.236], ["Se", "2e", 0.0691, 0.25, 0.8349], ["Se", "2e", 0.275, 0.25, 0.4946], ["Se", "2e", 0.5981, 0.25, 0.8635]], "relaxed_in": "r²SCAN+rVV10", "starting_structure": "a calculated one from the Alexandria database"}, "values": {"sites": {"Y": {"Vzz_1e21_V_per_m2": -1.49, "asymmetry": 0.21}, "Cu": {"Vzz_1e21_V_per_m2": 1.65, "asymmetry": 0.05, "Vzz_axis": "towards a neighbouring Se", "isotope": "63Cu", "quadrupole_coupling_size_MHz": 8.77, "highest_NQR_line_MHz": 4.39}, "Sn": {"Vzz_1e21_V_per_m2": 2.84, "asymmetry": 0.95}, "Se1": {"Vzz_1e21_V_per_m2": -8.39, "asymmetry": 0.44}, "Se2": {"Vzz_1e21_V_per_m2": -8.91, "asymmetry": 0.32}, "Se3": {"Vzz_1e21_V_per_m2": 7.01, "asymmetry": 0.47}}}, "ground_state": {"method": "r²SCAN+rVV10", "program": "dft", "energy_above_hull_meV_per_atom": 50, "magnetic_order": "none"}, "notes_on_the_results": {"notes": ["By Löwdin's projections, Cu's d orbitals hold 9.80 electrons, and dxy + dx²−y² − (dxz + dyz)/2 − dz² is +0.01, with z along the axis of Vzz. These counts move charge from anions to cations, so they compare only between sites with like neighbours, and to about 0.03 electron. A positive imbalance makes Vzz more positive, but uneven p orbitals, which aren't counted, often outweigh it.", "Where the asymmetry is near 1, Vzz's sign and axis say little."]}, "run_times": {"this_property": ["r²SCAN+rVV10 single point with electric field gradients (12 atoms, 144 k-points): 10 s on 16 vCPUs (AMD EPYC).", "r²SCAN+rVV10 single point (12 atoms, 144 k-points): 13 s on 16 vCPUs (AMD EPYC).", "Together these used 6.1 vCPU-minutes."]}}